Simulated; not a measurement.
{"formula": "InAlP2", "space_group": "P-4m2", "property": "point defect", "of": {"defect": "interstitial P"}, "method": {"name": "HSE06 supercell at one k-point, with the atoms relaxed from where r²SCAN left them after a search in PBEsol, and corrected for its size, with r²SCAN's changes of energy in a larger supercell of 96 atoms", "program": "VASP 6.6.1, with our DFT code for the band gap and the permittivities, and pydefect 0.10.1 for the correction", "known_error": "This sort of defect wasn't checked systematically, but donors' levels deeper than 0.1 eV were 0.3 eV from measured ones on average, and anion vacancies' 0.5 eV; those tests had no larger supercell and no relaxation in the hybrid."}, "notes": ["VASP then relaxed the perfect cell and eight of the defect's structures in HSE06, on the same lattice. The perfect cell's atoms hardly moved. The valence-band top is the perfect cell's highest level, moved by r²SCAN's step from its k-point to the true top, and the gap of 2.3 eV is HSE06's by our DFT code.", "Each charge's spin was chosen in PBEsol, at a k-point that splits degenerate levels, so a higher one may be the true one. Only its likeliest places were calculated, so a lower one may have been missed. Only the nearest neighbours are listed, so longer bonds may be left out.", "The remaining notes are on the crystal's structure and ground state.", "The gap in r²SCAN is typically 20 to 30% too narrow, by our tests."], "caution": "Some of these results are doubtful; see the notes after them.", "values": {"host_band_gap_eV": 2.27, "stable_charges": [1, 0, -1], "transition_levels": [{"charges": "+1/0", "above_valence_band_eV": 1.16, "below_conduction_band_eV": 1.11}, {"charges": "0/-1", "above_valence_band_eV": 1.36, "below_conduction_band_eV": 0.91}], "capture_of_a_carrier": {"charge_before": 0, "captures": "hole", "zero_phonon_line_eV": 1.16, "relaxation_energy_eV": 0.77, "mean_phonon_energy_meV": null, "huang_rhys_factor": null, "classical_barrier_to_nonradiative_capture_eV": null, "emission_peak_if_radiative_eV": null, "emission_width_at_300_K_eV": null}}, "structure": {"cell": {"a": 4.017, "c": 5.693}, "sites": [["In", "1a", 0, 0, 0], ["Al", "1c", 0.5, 0.5, 0.5], ["P", "2g", 0, 0.5, 0.2725]], "relaxed_in": "r²SCAN", "starting_structure": "a calculated one, made by putting other elements into a structure from the Materials Project or the Crystallography Open Database and relaxing it with the learned potential PET-OMat"}, "ground_state": {"method": "r²SCAN", "program": "our DFT code", "energy_above_hull_meV_per_atom": 14, "magnetic_order": "none"}, "notes_on_the_results": {"notes": ["Charges from +3 to −3 were calculated, in a supercell of 48 atoms whose images lie 10.6 Å apart. There, at one mean-value k-point, away from Γ, VASP relaxed 36 defect structures with PBEsol, and then, with r²SCAN, the best at each charge that the defect held. A relaxation stops, often at its first step in the second functional, once it is predicted to gain under 4 meV more in the first or 8 meV in the second, and that gain is counted. One that runs out of steps may have up to 50 meV left. The size correction (after Kumagai and Oba) uses a static permittivity of 10.9.", "With r²SCAN, VASP also relaxed the states that are stable or nearly so in a larger supercell, of 96 atoms whose images lie 13.9 Å apart, and corrected them likewise. That changed their energies by +0.10 eV at +3, +0.04 eV at +2, −0.08 eV at +1, −0.02 eV at 0 and −0.13 eV at −1. HSE06 wasn't run in that cell, and its energies at those charges are given the same changes. A still larger cell might move a level by up to as much again, either way.", "As the Fermi level rises through the gap, the defect's charge goes from +1 to 0, then −1. (+1/0) lies 1.16 eV above the valence-band top and 1.11 eV below the conduction-band bottom. (0/−1) lies 1.36 eV above the valence-band top and 0.91 eV below the conduction-band bottom.", "Counting from the valence-band top, the study from r²SCAN's energies, in the same gap, has (+1/0) at 1.04 eV; (0/−1) at 1.36 eV.", "At a charge of −1, it has 1 Al at 2.24 Å, 1 P at 2.24 Å and 2 In at 2.61 Å, and one P atom has moved 1.2 Å away from it. At a charge of 0, with one unpaired electron and 73% of the atoms' spin on two P, it has 1 P at 2.14 Å and 1 Al at 2.28 Å, and one P atom has moved 1.1 Å away from it. At a charge of +1, it has 2 P at 2.21 Å and 1 Al at 2.24 Å, and one Al atom has moved 1.0 Å away from it.", "At a charge of +3 it can rearrange, but the best such structure that was found misses being stable by 0.01 eV where it comes nearest: it has 4 P at 2.30 Å.", "The defect's own relaxation in HSE06 gained 0.01 eV at +3, 0.01 eV at +2, 0.01 eV at +1, 0.01 eV at 0, 0.01 eV at −1, 0.02 eV at −2 and 0.01 eV at −3.", "At a charge of 0 the defect can capture a hole from the valence-band top, which frees 1.16 eV. The atoms then rearrange, by 29.6 amu^½ Å in mass-weighted distance, and give 0.77 eV to phonons, so the emission peaks at 0.39 eV. Of that relaxation, 0.07 eV is the correction for the cell's size, mostly for the ions' polarisation beyond it. The motion and its forces are only those within the cell. An atom moves by 1.5 Å or more, so that distance is too long if a like site lies nearer. By the forces that set off that motion, the phonons' mean energy is 19 meV, and so the Huang–Rhys factor is 40. That makes the band 0.29 eV wide at half its height in the cold, and 0.48 eV at 300 K. The two states' parabolas cross 0.05 eV up, which is the classical barrier to capture without light. Any error in HSE06's gap passes into these energies. One pair of parabolas doesn't describe so long a move, so the phonons' energy, the Huang–Rhys factor and the barrier can't be trusted. By these energies so much of what the capture frees goes to phonons that it would hardly give light, so its peak and width are only for information. In our one test, HSE06 put the emission of C in GaN 0.6 eV too low.", "The charge 0 is stable by only 0.10 eV, which is within this method's error, so it may not be stable at all.", "The remaining notes are on the crystal's structure and ground state.", "Another structure of this formula, one from Alexandria in space group I-42d, lies 14 meV per atom below the crystal."]}, "run_times": {"this_property": ["Our DFT code, r²SCAN single point (4 atoms, 96 k-points): 8 s on 4 vCPUs (Intel Xeon Platinum 8259CL).", "Our DFT code, HSE06 single point with band energies (4 atoms, 108 k-points, bands at 2 k-points): 9 s on 16 vCPUs (AMD EPYC).", "Our DFT code, r²SCAN single point with band energies (4 atoms, 245 k-points, bands at 4 k-points): 7 s on 4 vCPUs (AMD EPYC 7R43).", "Our DFT code, r²SCAN DFPT Γ-point phonons, permittivity and Born charges with their ground state (4 atoms, 150 k-points, 700-point k-mesh for the density and further k-points of its own for the field's response): 51 s on 4 vCPUs (Intel Xeon).", "pydefect, finite-size charge corrections, 59 runs: 2 to 3 s each on 4 vCPUs, summing to 2.1 min.", "Its runs, timed or not, include those on the perfect crystal, and the semilocal search for the defect's structures."]}}